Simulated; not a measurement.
{"formula": "MgF2", "space_group": "I4_1/amd", "property": "spin–orbit splittings at the band edges", "method": {"name": "r²SCAN with spin–orbit coupling", "program": "dft", "known_error": "In our tests on 11 semiconductors with no atom heavier than tellurium, r²SCAN's split-off energies were typically 5% under the measured ones (in Carrier and Wei, arXiv:cond-mat/0403409), while its gaps are usually too narrow, and its spin splittings have had only one test against measurement (Sakano et al., arXiv:1205.3005)."}, "notes": ["The bands, and so the gap, were made self-consistent with spin–orbit coupling, with no atom moved.", "The crystal has an inversion, which with time reversal keeps every level twofold, so no band's spins are split.", "Coordinates of k are in the reciprocal axes of the conventional cell.", "The remaining notes are on the crystal's structure and ground state.", "The gap of a halide in r²SCAN is typically 25 to 35% too narrow, by our tests."], "structure": {"origin_choice": 2, "cell": {"a": 3.879, "c": 9.546}, "sites": [["Mg", "4a", 0, 0.75, 0.125], ["F", "8e", 0, 0.25, 0.0861]], "relaxed_in": "r²SCAN", "starting_structure": "a calculated one from the Alexandria database"}, "values": {"r²SCAN_gap_without_the_coupling_eV": 8.03, "r²SCAN_gap_with_the_coupling_eV": 8.03, "valence_top_at": "near k = (0.44, 0.44, 0)", "conduction_bottom_at": "Γ", "valence_spin_splitting_meV": 0, "valence_spin_splitting_coefficient_α_eV_Å": 0, "conduction_spin_splitting_meV": 0, "conduction_spin_splitting_coefficient_α_eV_Å": 0}, "measured": ["Measured on MgF2 (P42/mnm): band gap 12.4 eV (reflectance).", "Measured on MgF2 (P42/mnm): band gap 12.2 eV.", "Measured on MgF2 (P42/mnm): band gap 12.0 eV."], "ground_state": {"method": "r²SCAN", "program": "dft", "energy_above_hull_meV_per_atom": 41, "magnetic_order": "none"}, "notes_on_the_results": {"notes": ["Without the coupling, neither edge is a threefold level that lies clear of the other bands, so no split-off energy is given.", "The remaining notes are on the crystal's structure and ground state.", "The crystal lies 41 meV per atom above another structure of this formula, one from the Materials Project in space group P4_2/mnm."]}, "run_times": {"this_property": ["r²SCAN+SOC single point with band energies (6 atoms, 147 k-points, with a search for the band edges over many further k-points): 7 s on 16 vCPUs (AMD EPYC)."]}}